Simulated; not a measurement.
{"film": "amorphous In–Ga–Zn oxide (In:Ga:Zn = 5:1:6)", "defect": "two H in an oxygen vacancy", "method": "Plane-wave PAW DFT in VASP 6.6.1, with the potentials In_d, Ga_d_GW, Zn, O and H, at 450 eV, in a periodic amorphous cell of about 72 metal atoms, made self-consistent at the one k-point (¼, ¼, ¼). Each run begins with a rough one in PBEsol, which in a charged cell gives a BRMIX warning, as it starts from neutral atoms. Every run is a single point at a structure that r²SCAN relaxed in our DFT code, in a cell that a learned potential had quenched. A defect's structure is a minimum from a search about one site. It needn't be the lowest there, nor its charge the stable one. The cell has one defect for about 100 O, and a uniform background cancels any charge. Its O are matched to the perfect film's by the least movement, which also names any vacant site, and a distance from the defect is from the nearest of that site and its H. r²SCAN and LAK are meta-GGAs, and HSE06 is a screened hybrid. A shift is a core electron's binding energy, as XPS sees it, less its element's mean in the perfect cell. An initial-state shift has no hole, and is that of the depth of r²SCAN's 1s level, for the metals too. A shift with the hole comes from the cost in total energy of taking an electron from one atom's O 1s, In 3d, Ga 2p or Zn 2p shell and out of the cell, while the valence electrons relax, without spin, and the atoms and the other core electrons are held. That cost less the 1s level's depth is set against its mean over eight O, or two atoms of that metal, drawn at random from the perfect cell, and the difference is added to the initial-state shift. A defect's cell is aligned with the perfect one on the levels of the half of the atoms that lie furthest from the defect. The atoms described are any hydroxyl's O, the nearest metal to any H on metal and, where electrons are trapped, the nearby metal or pair of metals whose spheres gain most s electrons in r²SCAN. Beside an H, those must also match the metals that hold the electrons in our DFT code. If that leaves no O or no metal, the most changed one is added, which is that within 4 Å whose 1s level the defect moves most, up or down. In, Ga and Zn count as bonded to O within 2.65, 2.35 and 2.5 Å, and to H within 2.45, 2.2 and 2.25, and H to O within 1.3.", "film's_making": "The film is modelled by 7 cubic, periodic and stoichiometric cells of 162 atoms, with no surface and no hydrogen of their own. A learned potential cooled each from a melt, at 10 K/ps from 1,900 to 700 K, at no pressure. 1 more of this film's cells was dropped for beginning to crystallise. r²SCAN relaxed the cells to zero pressure, though a cube keeps a shear stress of about 1 GPa, and aged them: it put a vacancy (neutral, and +2) or a proton at each O, or a hydride beside each metal atom, relaxed, undid that and relaxed again, and kept any form that was over 0.04 eV lower with no O–O or metal–metal bond. A wider search can still find lower ones. A sputtered or ALD film isn't made so, and its structure may differ.", "known_errors": "An initial-state shift can have the wrong sign beside a defect: in our first 450 or so defects, r²SCAN's hole added 0.4 to 1.0 eV at a hydroxyl, and took 0.3 to 1.0 eV from a metal with trapped electrons, 0.2 ± 0.1 from a hydride's metal and 0.1 ± 0.2 from an O beside a vacancy. Beside a charged defect that was alone, with no free carriers, the shifts would be roughly 0.2 eV higher for each positive charge and lower for each negative one, which can be 100% of them, and that isn't added. The few drawn atoms leave the zero of the shifts with a hole unsure by about 0.04 eV, or 8% of a shift of 0.5 eV. In five defects' cells, a cutoff of 600 eV or four k-points moved r²SCAN's shifts by at most 0.01 eV, or 2% of their mean size. Between gases, such shifts were within about 5% of those of PySCF with all electrons, though each metal had only two or three gases. No larger cell was tried, and no second code has repeated a film.", "lab_check": "Against hydroxyls' measured O 1s shifts in eight crystalline hydroxides and oxyhydroxides, r²SCAN's were 14% (0.16 eV) off on average, mostly too small, which passes our bar of 25%. LAK's and HSE06's were 12% off. In amorphous InGaZnO₄, ZnGa₂O₄ and ZnAl₂O₄, seven separations of O 1s from a metal's line, less the same in that metal's own oxide, were 92% (0.23 eV) off in r²SCAN, which misses that bar, though the sources themselves scatter by 0.1 to 0.3 eV. The shifts of metal–metal bonds in GaSe and InSe had the right sign and were 33% too small, but are too few for a test. No shift at a vacancy or a hydride was checked.", "series": "XPS shifts: pairs of H in oxygen vacancies in amorphous In–Ga–Zn oxide (In:Ga:Zn = 5:1:6)", "cell": {"name": "cell 5, site 76", "atoms_with_no_defect": "In30 Ga6 Zn36 O90", "side_Å": 12.78, "film's_density_g/cm³": 6.14}, "charge": "+2", "hydrogen_is": "one H on metal and a hydroxyl", "metals_about_the_vacant_site_in_the_perfect_film": "Zn4", "atoms_within_4_Å_of_the_defect_or_described_below,_by_their_numbers_in_this_cell,_xyz_in_Å": "the vacant site: 0.20 -0.26 -0.28; H 161: 0.00 0.00 0.00; H 162: -0.96 -3.04 -1.17; O 137: -0.18 -3.20 -1.72; Zn 65: -0.21 1.48 -0.84; Zn 54: -1.35 -0.87 0.66; Zn 51: 1.83 -0.28 0.85; Zn 37: 0.70 -1.35 -1.94; O 81: -2.46 -1.57 -0.81; O 79: 1.93 -1.79 -0.39; Ga 35: -2.26 -1.53 -2.63; O 83: -0.24 -4.94 0.51; Zn 66: 1.36 -3.70 -0.07; In 14: -0.28 -5.62 -1.59; O 115: -0.48 -2.12 1.81; O 95: 2.19 1.69 0.71; O 152: -0.73 -0.56 -2.99; O 148: -2.52 -2.99 -3.67; O 87: -2.47 -5.48 -1.92; O 74: -0.64 2.86 0.51; O 145: -2.84 0.30 1.03; O 114: 1.17 1.99 -2.09; Zn 38: -0.78 -3.54 -4.21; O 124: -2.07 1.72 -1.58; Zn 48: -3.87 -2.55 0.07; O 157: -3.17 -4.18 0.95; Zn 50: -2.07 2.00 1.65; O 143: 2.17 -0.60 -3.02; O 94: 1.75 -0.52 2.87; In 1: -1.41 -4.01 2.10; O 121: -0.06 -5.29 -3.71; O 103: 1.86 -5.14 -1.48; In 27: -3.97 -4.32 -2.95; Zn 57: -3.40 -5.74 -0.18; Ga 30: 0.35 -1.68 3.39; O 156: -1.18 1.59 3.34; O 105: -4.85 -3.45 -1.31; In 18: -3.77 0.54 -0.96; In 9: 1.25 3.44 1.44; O 98: 4.08 0.29 -0.79; Zn 36: 2.04 -4.41 -3.37", "atoms": [{"line": "O 1s of atom 137", "is": "a hydroxyl's O", "neighbours_(and_how_many_O_each_metal_has)": "Zn at 2.06 Å (4 O), Zn at 2.31 Å (5 O), In at 2.42 Å (6 O); H at 0.971 Å", "from_the_defect_Å": 0.97, "in_the_perfect_film": "Zn at 1.95 Å (4 O), Zn at 2.18 Å (5 O), Zn at 2.21 Å (5 O), In at 2.29 Å (6 O)", "moved_from_there_Å": 0.35, "initial-state_shift_in_r²SCAN_eV": 0.77, "of_which_the_change_from_the_perfect_film_eV": 1.39, "shift_with_the_hole_eV": {"r²SCAN": 1.48, "LAK": 1.64, "HSE06": 1.48}}, {"line": "Zn 2p of atom 65", "is": "the nearest metal to an H on metal", "neighbours": "O at 1.94, 1.98 and 2.01 Å; H at 1.71 Å; nearest metal Zn at 3.01 Å", "from_the_defect_Å": 1.71, "in_the_perfect_film": "O at 1.91, 1.95, 1.99 and 2.04 Å; nearest metal In at 3.04 Å", "moved_from_there_Å": 0.06, "initial-state_shift_in_r²SCAN_eV": 0.77, "of_which_the_change_from_the_perfect_film_eV": 0.94, "shift_with_the_hole_eV": {"r²SCAN": 0.38, "LAK": 0.38, "HSE06": 0.4}}], "other_atoms_within_4_Å": {"columns": "the atom (and its neighbours), its distance from the defect in Å, its initial-state shift in r²SCAN, and the change in that from the perfect film, in eV", "rows": ["Zn 54 (3 O and 1 H, was 4 O) 1.74 1.02 0.96", "Zn 51 (3 O and 1 H, was 4 O) 1.98 1.21 0.79", "Zn 37 (4 O) 2.04 0.56 0.86", "O 81 (InGaZn2) 2.13 0.59 0.14", "O 79 (InZn3, was In2Zn2) 2.31 0.41 0.54", "Ga 35 (4 O) 2.47 -0.05 0.13", "O 83 (In3Zn) 2.63 0.23 0.07", "Zn 66 (5 O) 2.65 0.24 0.21", "In 14 (6 O) 2.70 0.51 0.17", "O 115 (InGaZn) 2.83 0.67 0.23", "O 95 (In2Zn2) 2.86 0.45 0.18", "O 152 (InGaZn) 2.88 0.15 0.28", "O 148 (InGaZn) 2.95 0.44 0.17", "O 87 (In2Zn2) 2.97 0.20 -0.01", "O 74 (In2Zn2) 2.98 0.17 0.01", "O 145 (InZn3) 3.03 0.35 0.14", "O 114 (In2Zn2) 3.04 0.27 0.13", "Zn 38 (4 O, was 5 O) 3.08 0.42 0.39", "O 124 (In3Zn) 3.12 0.22 0.07", "Zn 48 (4 O) 3.20 -0.26 0.02", "O 157 (In2Zn2) 3.27 -0.12 0.00", "Zn 50 (4 O) 3.31 0.22 0.03", "O 143 (InGaZn2) 3.39 -0.10 0.03", "O 94 (InGaZn2) 3.40 1.00 0.11", "In 1 (5 O) 3.44 0.07 0.09", "O 121 (InGaZn2) 3.52 0.24 0.23", "O 103 (In2Zn2) 3.53 0.17 0.32", "In 27 (5 O) 3.73 0.12 0.02", "Zn 57 (4 O) 3.77 -0.28 -0.04", "Ga 30 (4 O) 3.80 0.49 0.10", "O 156 (InZn3) 3.88 0.40 -0.01", "O 105 (InZn3) 3.92 0.13 0.08", "In 18 (6 O) 3.92 0.57 0.14", "In 9 (5 O) 3.94 0.47 0.04", "O 98 (In3Zn) 3.95 -0.32 0.05", "Zn 36 (5 O) 3.96 -0.15 0.15"]}, "initial-state_shifts_in_r²SCAN_of_the_cell's_88_O_other_than_a_hydroxyl's": {"mean_change_from_the_perfect_film_of_the_20_within_4_Å_eV": 0.14, "greatest_eV": {"here": 1.03, "at_the_same_sites_in_the_perfect_film": 0.98}, "number_over_+0.8_eV": {"here": 4, "at_the_same_sites_in_the_perfect_film": 3}}, "rough_addition_to_the_shifts_beside_the_defect_if_it_were_alone,_with_no_background_or_free_carriers,_as_a_point_charge_in_the_film's_calculated_static_permittivity_eV": 0.39, "mean_seconds_for_one_hole_on_16_vCPUs,_with_the_last_two_starting_from_r²SCAN's_orbitals": {"the start in PBEsol": 184, "r²SCAN": 314, "LAK": 380, "HSE06": 2170}, "run_times": ["r²SCAN ground state, with core levels and field gradients, in VASP, 2 runs (162 to 163 atoms): 483 to 504 s each on 16 vCPUs (Intel Xeon).", "single points with a core hole in r²SCAN, then LAK, then HSE06, in VASP, 2 runs (163 atoms): 2,487 to 3,612 s each on 16 vCPUs (AMD EPYC).", "LAK ground state, with core levels and field gradients, in VASP (163 atoms): 479 s on 16 vCPUs (AMD EPYC).", "HSE06 ground state, with core levels and field gradients, in VASP (163 atoms): 3,038 s on 16 vCPUs (AMD EPYC)."]}